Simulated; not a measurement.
{"formula": "YNi2Cu10", "space_group": "Fmmm", "property": "orbital make-up of the electronic states", "method": {"name": "r²SCAN, with Löwdin's projections of the states", "program": "our DFT code", "known_error": "In our tests on 61 crystals, our DFT code and VASP agreed within 0.05 eV on a centre and 1 point on a share nine times in ten, but another choice of orbitals often changes a share by 10 to 60% of itself, and typically moves a centre by 0.1 eV, or by 0.3 for an early metal's d and 0.7 for a metal's p."}, "notes": ["Our DFT code projects the states on free atoms' orbitals, made orthogonal by Löwdin's method, and our own script averages over energy, so counts and shares are approximate.", "A shell's centre is the mean energy of the middle 80% of its filled states, over all its element's atoms, and its marks are the means around their 10% and 90% points. Its count includes its share of the bonds, so a formally empty shell has one too.", "Energies are from the Fermi level, and states are counted down to −12 eV, or −17 for Y 4d. A shell may have gaps between its marks, so its centre is a mean and needn't be a level. Weight in a distant band can pull a mark far out, and the centre too.", "Densities of states are of both spins, and are converged to about 5%, except beside narrow peaks and in dips. Those at the Fermi level are averaged over about 0.1 eV, so beside a steep edge they take in its tail.", "The d shell of Y is wide enough to take in part of the neighbours' states, so its weight in the filled states and at the Fermi level can be too high."], "caution": "Some of these results are doubtful; see the notes after them.", "values": {"filled_shells": {"Y 4d": {"electrons_per_atom": 2.3, "centre_eV": -3.08, "lower_mark_eV": -5.7, "upper_mark_eV": -0.5}, "Ni 3d": {"electrons_per_atom": 9.0, "centre_eV": -1.72, "lower_mark_eV": -3.8, "upper_mark_eV": -0.5}, "Cu 3d": {"electrons_per_atom": 9.8, "centre_eV": -3.09, "lower_mark_eV": -4.5, "upper_mark_eV": -1.8}}, "states_at_the_fermi_level_per_eV_per_atom": 0.47, "mean_states_per_eV_per_atom_in_ranges_from_the_fermi_level": {"−1.5 to 0 eV": 0.91, "−0.3 to 0 eV": 0.48, "0 to 0.3 eV": 0.41, "0 to 1.5 eV": 0.41}, "shares_at_the_fermi_level_percent": {"Ni 3d": 27, "Cu 3d": 21, "Y 4d": 12, "the rest": 41}, "states_at_the_fermi_level_per_eV_per_atom_of_its_element": {"Y 4d": 0.74, "Ni 3d": 0.82, "Cu 3d": 0.13}}, "structure": {"cell": {"a": 4.764, "b": 11.693, "c": 11.831}, "sites": [["Y", "4a", 0, 0, 0], ["Ni", "8e", 0.25, 0.25, 0], ["Cu", "8d", 0.25, 0, 0.25], ["Cu", "16m", 0, 0.1123, 0.3889], ["Cu", "16m", 0, 0.1792, 0.1749]], "relaxed_in": "r²SCAN", "starting_structure": "a calculated one from the Alexandria database"}, "ground_state": {"method": "r²SCAN", "program": "our DFT code", "energy_above_hull_meV_per_atom": 27, "magnetic_order": "none"}, "notes_on_the_results": {"notes": ["Within 1.5 eV of the Fermi level the density of states, per eV and atom and averaged over about 0.1 eV, is highest (1.52) at −1.30 eV. Within 1.5 eV of the Fermi level it is lowest (0.32) at +0.50 eV.", "The rest of the states lies in shells that aren't named, such as most elements' outer s, or in no orbital, as between the atoms. At the Fermi level it is so large that the named shells are a poor description. Most metals' empty p shells aren't projected on, so their neighbours' counts and shares take in part of that weight."]}, "run_times": {"this_property": ["Our DFT code, r²SCAN single point with density of states (13 atoms, 9×9×9 k-mesh, 16×16×16 k-mesh for the density of states): 91 s on 16 vCPUs (AMD EPYC)."]}}